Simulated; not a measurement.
{"formula": "Rb2WSe4", "space_group": "Pnma", "property": "band gap", "method": {"name": "HSE06, without phonons or spin–orbit coupling, but for the values that name the coupling", "program": "dft", "known_error": "In our tests on 150 semiconductors to which it gave 1 to 4 eV, HSE06 missed the measured gap by 0.3 eV on average, and was up to about 1 eV too narrow in ionic ones."}, "notes": ["The change that spin–orbit coupling makes to the gap is from HSE06 made self-consistent with it."], "structure": {"cell": {"a": 9.983, "b": 7.243, "c": 12.764}, "sites": [["Rb", "4c", 0.0455, 0.25, 0.1593], ["Rb", "4c", 0.3393, 0.25, 0.8883], ["W", "4c", 0.2493, 0.25, 0.5722], ["Se", "4c", 0.2139, 0.25, 0.3929], ["Se", "4c", 0.4775, 0.25, 0.612], ["Se", "8d", 0.1481, 0.5071, 0.644]], "relaxed_in": "r²SCAN+rVV10", "starting_structure": "a calculated one from the Materials Project"}, "values": {"band_gap_eV": 2.0, "gap_type": "direct", "valence_top_at": "Γ", "conduction_bottom_at": "Γ", "least_direct_gap_eV": 2.0, "band_gap_with_spin_orbit_eV": 1.97, "least_direct_gap_with_spin_orbit_eV": 1.97}, "ground_state": {"method": "r²SCAN+rVV10", "program": "dft", "energy_above_hull_meV_per_atom": 0, "band_gap_eV": 1.55, "band_gap_with_spin_orbit_eV": 1.52, "magnetic_order": "none"}, "run_times": {"this_property": ["HSE06 single point with band energies (28 atoms, 8 k-points, bands at 4 k-points): 71 s on 32 vCPUs (AMD EPYC).", "HSE06 single point (28 atoms, 4 k-points): 14 s on 32 vCPUs (AMD EPYC).", "HSE06+SOC single point (28 atoms, 4 k-points): 1.9 min on 32 vCPUs (Intel Xeon).", "Together these used 1.8 vCPU-hours."]}}